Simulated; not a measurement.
{"material": "amorphous Mg₀.₉Nb₀.₁O₁.₁₅ on Si₃Ge", "family": "amorphous insulators on silicon, germanium and other cubic channels", "design": {"channel": "Si3Ge", "host": "Mg", "guest": "Nb", "share": 0.1, "nitrogen": 0}, "what": "one periodic stack of amorphous Mg₀.₉Nb₀.₁O₁.₁₅ and Si₃Ge(001), with two interfaces", "formula": "Mg59Nb6Ge24O90Si64", "method": "A stack is periodic, with two abrupt interfaces on Si₃Ge(001), and has no native oxide, interlayer, hydrogen or fixed charge. The insulator has just enough extra anions to take the electrons of the faces' cut bonds. The channel is an unstrained, ordered cell of eight atoms, and not a random alloy. The insulator was melted and quenched between the faces by the learned potential PET-MAD, with every mass set to 25 u, under restraints that keep the channel whole, its back bonds free of anions, the anions apart and the film unpolarised. Then r²SCAN relaxed it for up to about eight steps at one k-point, with the channel's inner planes held, and lined up the two sides by the potentials at their atoms. The insulator's edges are medians over 6 cells of the glass alone, which PET-MAD quenched and r²SCAN relaxed. They are from PBE0 with 1/ε∞ of exact exchange, in one snapshot of PET-MAD's zero-point and 300 K vibrations. The channel's edges are HSE06's at r²SCAN's lattice, with the valence edge raised as spin–orbit coupling raises r²SCAN's. The code is our DFT code, but for the channel's lattice and spin–orbit shift and the glass's ε∞, which are VASP's.", "check_against_measurements": {"summary": "This method failed its check, against internal photoemission from one group on 12 channels and photoemission from seven groups on silicon. Between channels, a change in the insulator's conduction edge over the channel's valence edge was 0.68 eV off (root mean square), where 0.5 was allowed and predicting no change gives 0.70. A change of insulator was 0.69 eV off for electrons, against 0.64, and 0.87 for holes, against 0.92. Without silica, both were about twice as far off as predicting no change. Against internal photoemission, the conduction edges of insulators other than silica lay 0.5 eV too low on silicon, on average, and 0.5 eV too high on germanium. Barriers for holes were 0.7 eV too high on average, and Al₂O₃'s and HfO₂'s on silicon 0.9 to 2.3 eV too high. Nine of the alloy channels weren't compared, SiGe among them. The channel's gap, which the barrier for electrons subtracts, is unchecked, as are the density, the permittivity and the bonds.", "properties": {}}, "caveats": ["The potential feels no long-range field, and it sets where the ions near the interface end up, and so the interface's dipole. Melting eight pairs again in r²SCAN moved their mean barriers by up to 0.7 eV, and the standard errors leave that out.", "A stack has a gap if r²SCAN gives it over 0.3 eV at its one k-point. The others are averaged in, and the mean is unsound if they are the majority.", "By our own rule, a cell is partly crystallised if its cations' strongest Bragg peak is over half a perfect crystal's. Glassy ones have 0.15 to 0.4 of it, and some lie between.", "The hybrid's gaps of these glasses can miss those of real films by about 2 eV either way. Silica's is 9.9 eV against a measured 8.9 (Afanas'ev and Stesmans, 2000)."], "against_photoemission": "This very pair wasn't compared. In the check's MgO on Si, the insulator's conduction edge over the channel's valence edge is 0.80 eV below one group's measured value, and the barrier for holes is 0.31 eV above what follows from that group's gap of the insulator. This design may miss by another amount.", "this_stack": {"electron_barrier_ev": 2.191, "hole_barrier_ev": 2.649, "r2scan_gap_at_one_k_point_ev": 1.004}, "mean_of_all_stacks": {"electron_barrier_ev": 1.575, "hole_barrier_ev": 3.265, "percent_with_a_gap": 100.0}, "partly_crystallised": false, "strongest_bragg_peak_of_the_cations": 0.284, "mean_atom_of_the_channel_faces": {"bonds_to_insulator_anions": 2.0, "bonds_to_insulator_cations": 0.062, "bonds_along_the_face": 0.0, "share_with_under_four_bonds": 0.0}, "largest_force_left_ev_angstrom": 0.085, "quench_ps": 14.1, "structure_from_learned_potential": {"lattice_angstrom": [[10.99, 0.0, 0.0], [0.0, 10.99, 0.0], [0.0, 0.0, 31.494]], "sites_fractional": [["Si", 0.0144, 0.0342, 0.4368], ["Si", 0.2309, 0.2276, 0.4415], ["Si", 0.0176, 0.5093, 0.4411], ["Si", 0.2219, 0.7214, 0.4403], ["Si", 0.5163, 0.0296, 0.4423], ["Si", 0.7329, 0.2183, 0.4307], ["Si", 0.5139, 0.536, 0.4374], ["Si", 0.7359, 0.7296, 0.4379], ["Ge", 0.1241, 0.3696, 0.3961], ["Si", 0.3749, 0.1279, 0.3966], ["Ge", 0.1182, 0.8734, 0.3984], ["Si", 0.3722, 0.6342, 0.3933], ["Ge", 0.6173, 0.3762, 0.3971], ["Si", 0.8787, 0.1256, 0.388], ["Ge", 0.6191, 0.8759, 0.3981], ["Si", 0.8772, 0.6201, 0.3961], ["Si", 0.0017, 0.2536, 0.3479], ["Ge", 0.2502, 0.9974, 0.3518], ["Si", 0.9975, 0.7491, 0.3511], ["Ge", 0.2515, 0.4987, 0.3503], ["Si", 0.4961, 0.2508, 0.3507], ["Ge", 0.7481, 0.9942, 0.349], ["Si", 0.4987, 0.754, 0.3498], ["Ge", 0.7497, 0.4979, 0.3507], ["Si", 0.1236, 0.1264, 0.3053], ["Si", 0.3764, 0.3736, 0.3053], ["Si", 0.1236, 0.6264, 0.3053], ["Si", 0.3764, 0.8736, 0.3053], ["Si", 0.6236, 0.1264, 0.3053], ["Si", 0.8764, 0.3736, 0.3053], ["Si", 0.6236, 0.6264, 0.3053], ["Si", 0.8764, 0.8736, 0.3053], ["Si", 0.9986, 0.0014, 0.2627], ["Si", 0.2514, 0.2486, 0.2627], ["Si", 0.9986, 0.5014, 0.2627], ["Si", 0.2514, 0.7486, 0.2627], ["Si", 0.4986, 0.0014, 0.2627], ["Si", 0.7514, 0.2486, 0.2627], ["Si", 0.4986, 0.5014, 0.2627], ["Si", 0.7514, 0.7486, 0.2627], ["Ge", 0.1236, 0.3736, 0.2191], ["Si", 0.3764, 0.1264, 0.2191], ["Ge", 0.1236, 0.8736, 0.2191], ["Si", 0.3764, 0.6264, 0.2191], ["Ge", 0.6236, 0.3736, 0.2191], ["Si", 0.8764, 0.1264, 0.2191], ["Ge", 0.6236, 0.8736, 0.2191], ["Si", 0.8764, 0.6264, 0.2191], ["Si", 0.9986, 0.2486, 0.1745], ["Ge", 0.2514, 0.0014, 0.1745], ["Si", 0.9986, 0.7486, 0.1745], ["Ge", 0.2514, 0.5014, 0.1745], ["Si", 0.4986, 0.2486, 0.1745], ["Ge", 0.7514, 0.0014, 0.1745], ["Si", 0.4986, 0.7486, 0.1745], ["Ge", 0.7514, 0.5014, 0.1745], ["Si", 0.1236, 0.1264, 0.1309], ["Si", 0.3764, 0.3736, 0.1309], ["Si", 0.1236, 0.6264, 0.1309], ["Si", 0.3764, 0.8736, 0.1309], ["Si", 0.6236, 0.1264, 0.1309], ["Si", 0.8764, 0.3736, 0.1309], ["Si", 0.6236, 0.6264, 0.1309], ["Si", 0.8764, 0.8736, 0.1309], ["Si", 0.9947, 0.0045, 0.0892], ["Si", 0.252, 0.253, 0.089], ["Si", 0.9964, 0.5051, 0.0873], ["Si", 0.2533, 0.7516, 0.0893], ["Si", 0.4939, 0.005, 0.0889], ["Si", 0.7507, 0.2521, 0.0873], ["Si", 0.5029, 0.4971, 0.0874], ["Si", 0.7549, 0.7486, 0.089], ["Ge", 0.1263, 0.3777, 0.0457], ["Si", 0.3846, 0.1432, 0.045], ["Ge", 0.1261, 0.8822, 0.0488], ["Si", 0.3859, 0.633, 0.047], ["Ge", 0.6293, 0.3751, 0.041], ["Si", 0.8806, 0.1337, 0.0441], ["Ge", 0.6198, 0.8713, 0.0494], ["Si", 0.8835, 0.6392, 0.0422], ["Si", 0.0237, 0.2373, 0.0008], ["Ge", 0.2354, 0.0313, 0.0073], ["Si", 0.0289, 0.7529, 0.0004], ["Ge", 0.2394, 0.5322, 0.0052], ["Si", 0.52, 0.2394, 0.9956], ["Ge", 0.7305, 0.0145, 0.0065], ["Si", 0.5308, 0.7261, 0.0034], ["Ge", 0.7518, 0.5179, 0.9979], ["Mg", 0.3167, 0.2309, 0.6972], ["O", 0.6133, 0.7264, 0.6379], ["O", 0.1186, 0.6161, 0.4509], ["O", 0.4292, 0.421, 0.7691], ["Mg", 0.2561, 0.9109, 0.6081], ["Mg", 0.6751, 0.2902, 0.8472], ["O", 0.7778, 0.5306, 0.7532], ["O", 0.3347, 0.4895, 0.6347], ["O", 0.124, 0.7848, 0.8184], ["O", 0.4991, 0.8772, 0.736], ["O", 0.31, 0.5058, 0.8666], ["O", 0.0424, 0.0803, 0.8046], ["Mg", 0.7767, 0.82, 0.84], ["O", 0.1168, 0.1298, 0.9833], ["O", 0.6178, 0.1261, 0.9852], ["Nb", 0.4499, 0.3821, 0.6104], ["O", 0.4105, 0.8879, 0.6387], ["O", 0.7386, 0.9234, 0.5577], ["Mg", 0.5216, 0.7476, 0.7812], ["Nb", 0.8388, 0.102, 0.6744], ["O", 0.7504, 0.9535, 0.9543], ["Mg", 0.1004, 0.1778, 0.9111], ["Nb", 0.8574, 0.3326, 0.5214], ["O", 0.5834, 0.5916, 0.8045], ["Mg", 0.0426, 0.6319, 0.8327], ["O", 0.2576, 0.4989, 0.5411], ["Mg", 0.8782, 0.8794, 0.919], ["O", 0.5247, 0.0474, 0.575], ["O", 0.0799, 0.5708, 0.638], ["O", 0.1245, 0.0186, 0.8833], ["Mg", 0.5339, 0.9937, 0.8349], ["Mg", 0.9833, 0.8985, 0.6098], ["O", 0.4521, 0.2508, 0.6546], ["O", 0.2806, 0.7887, 0.8983], ["Mg", 0.9667, 0.1623, 0.7585], ["O", 0.2142, 0.3054, 0.906], ["Mg", 0.9328, 0.3629, 0.8156], ["Mg", 0.7011, 0.4517, 0.581], ["O", 0.6613, 0.3202, 0.7284], ["O", 0.2657, 0.7597, 0.4877], ["O", 0.8078, 0.4805, 0.9476], ["O", 0.9869, 0.3051, 0.9572], ["Mg", 0.3735, 0.8267, 0.695], ["O", 0.8954, 0.0547, 0.62], ["Mg", 0.39, 0.102, 0.5391], ["O", 0.8168, 0.2521, 0.4715], ["Mg", 0.5701, 0.9155, 0.5334], ["Mg", 0.8903, 0.6696, 0.7518], ["O", 0.8032, 0.4474, 0.8575], ["O", 0.3563, 0.7019, 0.7969], ["Mg", 0.2332, 0.6202, 0.9044], ["Mg", 0.1039, 0.427, 0.9301], ["Mg", 0.4748, 0.057, 0.6367], ["O", 0.6358, 0.6325, 0.9875], ["Mg", 0.8921, 0.1294, 0.8503], ["O", 0.8116, 0.5426, 0.6664], ["O", 0.498, 0.3438, 0.8498], ["Mg", 0.3732, 0.9897, 0.7591], ["O", 0.1295, 0.121, 0.4566], ["Mg", 0.1364, 0.3808, 0.5206], ["Mg", 0.1804, 0.3816, 0.8495], ["O", 0.6129, 0.4057, 0.6322], ["O", 0.2338, 0.3942, 0.7103], ["O", 0.3704, 0.2672, 0.5716], ["Mg", 0.4595, 0.7555, 0.6021], ["Mg", 0.6271, 0.2693, 0.6708], ["O", 0.4947, 0.794, 0.9604], ["Mg", 0.8546, 0.3331, 0.9096], ["Mg", 0.0997, 0.4592, 0.7489], ["O", 0.1209, 0.8648, 0.647], ["O", 0.446, 0.5185, 0.4821], ["O", 0.7787, 0.2379, 0.5637], ["Mg", 0.1465, 0.7779, 0.5352], ["Mg", 0.2092, 0.5867, 0.5913], ["Nb", 0.4257, 0.27, 0.7979], ["O", 0.2713, 0.0929, 0.6591], ["O", 0.0184, 0.2481, 0.5392], ["O", 0.0102, 0.8299, 0.9564], ["O", 0.2681, 0.4995, 0.9519], ["Mg", 0.365, 0.5224, 0.7049], ["O", 0.0488, 0.5741, 0.8965], ["Mg", 0.206, 0.0881, 0.831], ["Mg", 0.7045, 0.0816, 0.5861], ["Nb", 0.9302, 0.6008, 0.6003], ["O", 0.2326, 0.0474, 0.5634], ["Mg", 0.9477, 0.2627, 0.604], ["Mg", 0.8306, 0.3989, 0.7146], ["O", 0.8418, 0.2675, 0.6663], ["Mg", 0.7282, 0.7831, 0.5946], ["Mg", 0.4183, 0.5446, 0.8206], ["Mg", 0.1582, 0.4202, 0.6559], ["O", 0.8775, 0.9514, 0.863], ["O", 0.7441, 0.4558, 0.517], ["O", 0.1236, 0.6429, 0.9911], ["O", 0.64, 0.8734, 0.8061], ["Mg", 0.6391, 0.8218, 0.9259], ["O", 0.7737, 0.7436, 0.8991], ["O", 0.3915, 0.1653, 0.7488], ["O", 0.8848, 0.7573, 0.6254], ["O", 0.0794, 0.4718, 0.8105], ["O", 0.948, 0.0072, 0.4809], ["O", 0.9923, 0.442, 0.4868], ["O", 0.546, 0.5792, 0.7073], ["Mg", 0.3888, 0.3932, 0.5205], ["O", 0.518, 0.4592, 0.562], ["O", 0.757, 0.7649, 0.7198], ["O", 0.779, 0.7651, 0.4857], ["O", 0.5498, 0.9597, 0.8966], ["O", 0.7659, 0.6235, 0.5731], ["O", 0.9685, 0.3376, 0.7482], ["O", 0.2394, 0.9058, 0.7325], ["O", 0.2818, 0.965, 0.9604], ["Mg", 0.289, 0.8169, 0.837], ["Mg", 0.03, 0.926, 0.8328], ["O", 0.355, 0.981, 0.8223], ["Mg", 0.1484, 0.9938, 0.6895], ["O", 0.6318, 0.1232, 0.4499], ["O", 0.5355, 0.7399, 0.5444], ["O", 0.6632, 0.0968, 0.6503], ["Mg", 0.6026, 0.475, 0.754], ["O", 0.8136, 0.2255, 0.8056], ["Nb", 0.6881, 0.6466, 0.6833], ["O", 0.9905, 0.0747, 0.703], ["Mg", 0.6712, 0.9093, 0.7435], ["Mg", 0.2072, 0.7395, 0.7593], ["Mg", 0.377, 0.652, 0.5224], ["O", 0.8963, 0.4319, 0.5858], ["O", 0.9914, 0.2724, 0.8714], ["O", 0.7489, 0.1983, 0.8938], ["O", 0.4668, 0.0007, 0.49], ["O", 0.6288, 0.6272, 0.4524], ["O", 0.2749, 0.2837, 0.4872], ["O", 0.5677, 0.1563, 0.8083], ["O", 0.11, 0.2886, 0.6235], ["Mg", 0.6728, 0.6315, 0.5178], ["Mg", 0.7509, 0.5642, 0.8145], ["O", 0.2718, 0.2499, 0.8207], ["O", 0.0261, 0.9014, 0.5499], ["O", 0.2873, 0.7431, 0.5769], ["Mg", 0.8594, 0.5853, 0.8992], ["Mg", 0.4013, 0.8972, 0.9237], ["Mg", 0.3784, 0.3749, 0.9062], ["Mg", 0.2304, 0.1789, 0.6059], ["Mg", 0.6473, 0.0892, 0.9227], ["Mg", 0.1196, 0.7042, 0.6785], ["O", 0.285, 0.6761, 0.7022], ["O", 0.4726, 0.2896, 0.9519], ["O", 0.8764, 0.691, 0.8154], ["O", 0.0579, 0.6434, 0.7352], ["Mg", 0.87, 0.8906, 0.517], ["O", 0.0414, 0.6462, 0.5601], ["Mg", 0.6924, 0.1832, 0.7645], ["Mg", 0.0769, 0.0686, 0.5271], ["Mg", 0.1567, 0.8931, 0.9238], ["O", 0.7619, 0.0559, 0.7295]]}, "structure_after_r2scan": {"lattice_angstrom": [[10.99, 0.0, 0.0], [0.0, 10.99, 0.0], [0.0, 0.0, 31.494]], "sites_fractional": [["Si", 0.0114, 0.0285, 0.4338], ["Si", 0.228, 0.2234, 0.4379], ["Si", 0.015, 0.5058, 0.4389], ["Si", 0.2205, 0.7179, 0.4383], ["Si", 0.5155, 0.0254, 0.4392], ["Si", 0.7321, 0.2156, 0.4282], ["Si", 0.5105, 0.5303, 0.4347], ["Si", 0.7333, 0.7234, 0.4354], ["Ge", 0.1212, 0.3671, 0.3944], ["Si", 0.3744, 0.1252, 0.3948], ["Ge", 0.1174, 0.87, 0.3968], ["Si", 0.3705, 0.6317, 0.392], ["Ge", 0.6162, 0.3734, 0.3959], ["Si", 0.8768, 0.1228, 0.3861], ["Ge", 0.6184, 0.872, 0.3968], ["Si", 0.876, 0.6173, 0.3946], ["Si", 0.9998, 0.2513, 0.3467], ["Ge", 0.2488, 0.9962, 0.3506], ["Si", 0.9963, 0.7465, 0.35], ["Ge", 0.2494, 0.4971, 0.3493], ["Si", 0.4955, 0.2488, 0.3495], ["Ge", 0.7459, 0.9922, 0.3479], ["Si", 0.4972, 0.7517, 0.3488], ["Ge", 0.7481, 0.4965, 0.3496], ["Si", 0.1236, 0.1264, 0.3053], ["Si", 0.3764, 0.3736, 0.3053], ["Si", 0.1236, 0.6264, 0.3053], ["Si", 0.3764, 0.8736, 0.3053], ["Si", 0.6236, 0.1264, 0.3053], ["Si", 0.8764, 0.3736, 0.3053], ["Si", 0.6236, 0.6264, 0.3053], ["Si", 0.8764, 0.8736, 0.3053], ["Si", 0.9986, 0.0014, 0.2627], ["Si", 0.2514, 0.2486, 0.2627], ["Si", 0.9986, 0.5014, 0.2627], ["Si", 0.2514, 0.7486, 0.2627], ["Si", 0.4986, 0.0014, 0.2627], ["Si", 0.7514, 0.2486, 0.2627], ["Si", 0.4986, 0.5014, 0.2627], ["Si", 0.7514, 0.7486, 0.2627], ["Ge", 0.1236, 0.3736, 0.2191], ["Si", 0.3764, 0.1264, 0.2191], ["Ge", 0.1236, 0.8736, 0.2191], ["Si", 0.3764, 0.6264, 0.2191], ["Ge", 0.6236, 0.3736, 0.2191], ["Si", 0.8764, 0.1264, 0.2191], ["Ge", 0.6236, 0.8736, 0.2191], ["Si", 0.8764, 0.6264, 0.2191], ["Si", 0.9986, 0.2486, 0.1745], ["Ge", 0.2514, 0.0014, 0.1745], ["Si", 0.9986, 0.7486, 0.1745], ["Ge", 0.2514, 0.5014, 0.1745], ["Si", 0.4986, 0.2486, 0.1745], ["Ge", 0.7514, 0.0014, 0.1745], ["Si", 0.4986, 0.7486, 0.1745], ["Ge", 0.7514, 0.5014, 0.1745], ["Si", 0.1236, 0.1264, 0.1309], ["Si", 0.3764, 0.3736, 0.1309], ["Si", 0.1236, 0.6264, 0.1309], ["Si", 0.3764, 0.8736, 0.1309], ["Si", 0.6236, 0.1264, 0.1309], ["Si", 0.8764, 0.3736, 0.1309], ["Si", 0.6236, 0.6264, 0.1309], ["Si", 0.8764, 0.8736, 0.1309], ["Si", 0.996, 0.0023, 0.0887], ["Si", 0.2519, 0.2525, 0.0883], ["Si", 0.9963, 0.5042, 0.0869], ["Si", 0.2532, 0.7513, 0.0888], ["Si", 0.4944, 0.0035, 0.0885], ["Si", 0.7506, 0.2512, 0.0869], ["Si", 0.5035, 0.4954, 0.0873], ["Si", 0.7544, 0.7482, 0.0882], ["Ge", 0.1218, 0.3735, 0.0444], ["Si", 0.3827, 0.139, 0.044], ["Ge", 0.1258, 0.8796, 0.0469], ["Si", 0.3835, 0.6286, 0.0465], ["Ge", 0.6286, 0.3729, 0.0397], ["Si", 0.8771, 0.1284, 0.0433], ["Ge", 0.6168, 0.868, 0.0481], ["Si", 0.8817, 0.6363, 0.0408], ["Si", 0.0189, 0.2308, 0.9999], ["Ge", 0.2354, 0.0279, 0.005], ["Si", 0.0272, 0.7486, 0.9992], ["Ge", 0.2346, 0.529, 0.0051], ["Si", 0.5193, 0.2337, 0.9952], ["Ge", 0.7277, 0.0094, 0.0048], ["Si", 0.5279, 0.721, 0.0024], ["Ge", 0.7498, 0.516, 0.9959], ["Mg", 0.3055, 0.2128, 0.6932], ["O", 0.6104, 0.7091, 0.6349], ["O", 0.1164, 0.6129, 0.4469], ["O", 0.4175, 0.4103, 0.7611], ["Mg", 0.2528, 0.9029, 0.6085], ["Mg", 0.6778, 0.279, 0.8427], ["O", 0.7697, 0.5224, 0.7465], ["O", 0.3263, 0.4726, 0.6316], ["O", 0.119, 0.771, 0.8165], ["O", 0.4939, 0.8619, 0.734], ["O", 0.3161, 0.4941, 0.8676], ["O", 0.0461, 0.0673, 0.8012], ["Mg", 0.7716, 0.8055, 0.8381], ["O", 0.1137, 0.1256, 0.9817], ["O", 0.616, 0.1213, 0.9823], ["Nb", 0.444, 0.3671, 0.6077], ["O", 0.4082, 0.8725, 0.6373], ["O", 0.734, 0.9111, 0.5547], ["Mg", 0.5148, 0.7367, 0.7803], ["Nb", 0.834, 0.0886, 0.6721], ["O", 0.7478, 0.9454, 0.9524], ["Mg", 0.0933, 0.1685, 0.9106], ["Nb", 0.8529, 0.3226, 0.52], ["O", 0.5815, 0.5825, 0.7995], ["Mg", 0.0375, 0.6176, 0.8302], ["O", 0.2519, 0.4909, 0.5377], ["Mg", 0.8742, 0.8691, 0.9168], ["O", 0.5196, 0.0324, 0.5729], ["O", 0.0735, 0.5572, 0.6356], ["O", 0.1185, 0.0101, 0.8816], ["Mg", 0.529, 0.9803, 0.8329], ["Mg", 0.9783, 0.8856, 0.6079], ["O", 0.4424, 0.234, 0.6513], ["O", 0.2747, 0.7802, 0.8969], ["Mg", 0.9622, 0.1495, 0.7569], ["O", 0.2037, 0.2993, 0.9059], ["Mg", 0.9342, 0.3462, 0.8151], ["Mg", 0.6943, 0.4424, 0.5786], ["O", 0.6541, 0.304, 0.7269], ["O", 0.2621, 0.753, 0.4861], ["O", 0.8018, 0.4729, 0.9451], ["O", 0.9774, 0.2947, 0.9558], ["Mg", 0.3702, 0.8085, 0.6934], ["O", 0.8896, 0.0414, 0.6174], ["Mg", 0.3871, 0.089, 0.5371], ["O", 0.8182, 0.2446, 0.4684], ["Mg", 0.5658, 0.9032, 0.5311], ["Mg", 0.8856, 0.6603, 0.749], ["O", 0.8016, 0.4344, 0.8539], ["O", 0.3518, 0.6858, 0.7963], ["Mg", 0.2282, 0.6118, 0.9028], ["Mg", 0.0929, 0.4205, 0.9305], ["Mg", 0.474, 0.0404, 0.6347], ["O", 0.6364, 0.6335, 0.9839], ["Mg", 0.8861, 0.1149, 0.8493], ["O", 0.8073, 0.5286, 0.6601], ["O", 0.5161, 0.3512, 0.8336], ["Mg", 0.3671, 0.9749, 0.7572], ["O", 0.1266, 0.1165, 0.4509], ["Mg", 0.131, 0.3712, 0.5183], ["Mg", 0.1874, 0.3738, 0.8487], ["O", 0.6085, 0.382, 0.6281], ["O", 0.2227, 0.3746, 0.7071], ["O", 0.3667, 0.2551, 0.5674], ["Mg", 0.4557, 0.7403, 0.6006], ["Mg", 0.6173, 0.2525, 0.6693], ["O", 0.4866, 0.7863, 0.9593], ["Mg", 0.847, 0.3206, 0.9079], ["Mg", 0.0945, 0.4438, 0.7471], ["O", 0.1148, 0.8486, 0.6449], ["O", 0.4449, 0.5106, 0.4796], ["O", 0.7743, 0.2217, 0.5599], ["Mg", 0.1433, 0.7674, 0.5348], ["Mg", 0.2054, 0.5732, 0.5895], ["Nb", 0.4247, 0.2594, 0.7914], ["O", 0.2601, 0.0743, 0.6543], ["O", 0.0147, 0.2361, 0.5352], ["O", 0.0063, 0.8233, 0.9546], ["O", 0.2621, 0.4937, 0.9515], ["Mg", 0.3586, 0.5023, 0.7043], ["O", 0.0441, 0.5632, 0.894], ["Mg", 0.2055, 0.0798, 0.83], ["Mg", 0.7007, 0.0678, 0.5841], ["Nb", 0.9241, 0.5885, 0.5984], ["O", 0.2288, 0.0341, 0.56], ["Mg", 0.9405, 0.2505, 0.6019], ["Mg", 0.8245, 0.3833, 0.7121], ["O", 0.8367, 0.2543, 0.6636], ["Mg", 0.722, 0.7694, 0.5915], ["Mg", 0.4234, 0.526, 0.8195], ["Mg", 0.1507, 0.4059, 0.6533], ["O", 0.8746, 0.9372, 0.8599], ["O", 0.7342, 0.4413, 0.5137], ["O", 0.123, 0.6409, 0.9878], ["O", 0.6361, 0.8606, 0.8039], ["Mg", 0.636, 0.8079, 0.9262], ["O", 0.7696, 0.7328, 0.8972], ["O", 0.3843, 0.1496, 0.7442], ["O", 0.8785, 0.7456, 0.6215], ["O", 0.0808, 0.4563, 0.8091], ["O", 0.9481, 0.9957, 0.478], ["O", 0.9883, 0.4379, 0.4841], ["O", 0.5426, 0.56, 0.7017], ["Mg", 0.3838, 0.3852, 0.518], ["O", 0.5102, 0.452, 0.5604], ["O", 0.7556, 0.7543, 0.7155], ["O", 0.7768, 0.7554, 0.4832], ["O", 0.5477, 0.946, 0.8944], ["O", 0.7621, 0.6113, 0.5691], ["O", 0.9617, 0.3254, 0.7464], ["O", 0.2354, 0.8889, 0.7297], ["O", 0.2794, 0.9675, 0.9565], ["Mg", 0.2838, 0.8029, 0.8355], ["Mg", 0.0294, 0.9155, 0.8309], ["O", 0.3495, 0.9661, 0.8203], ["Mg", 0.1412, 0.9773, 0.6878], ["O", 0.6296, 0.1205, 0.446], ["O", 0.5313, 0.7283, 0.5419], ["O", 0.6582, 0.0822, 0.6478], ["Mg", 0.5944, 0.4621, 0.7506], ["O", 0.8128, 0.2077, 0.8026], ["Nb", 0.6862, 0.6309, 0.6807], ["O", 0.9855, 0.0629, 0.7006], ["Mg", 0.6665, 0.8936, 0.7412], ["Mg", 0.2039, 0.724, 0.7578], ["Mg", 0.3712, 0.642, 0.5212], ["O", 0.891, 0.4188, 0.5807], ["O", 0.983, 0.2558, 0.8702], ["O", 0.7416, 0.1862, 0.8905], ["O", 0.4678, 0.994, 0.4867], ["O", 0.6261, 0.6209, 0.4485], ["O", 0.2697, 0.2789, 0.4836], ["O", 0.5594, 0.1392, 0.8045], ["O", 0.1049, 0.2779, 0.6185], ["Mg", 0.6673, 0.6186, 0.515], ["Mg", 0.747, 0.5485, 0.8099], ["O", 0.279, 0.2405, 0.8205], ["O", 0.0213, 0.8905, 0.5479], ["O", 0.2838, 0.73, 0.5751], ["Mg", 0.854, 0.5743, 0.8961], ["Mg", 0.3974, 0.8887, 0.9217], ["Mg", 0.3592, 0.3758, 0.915], ["Mg", 0.2253, 0.1668, 0.6023], ["Mg", 0.6443, 0.0759, 0.9205], ["Mg", 0.1166, 0.6884, 0.6769], ["O", 0.281, 0.6579, 0.7002], ["O", 0.469, 0.2869, 0.9519], ["O", 0.8707, 0.6756, 0.8126], ["O", 0.0531, 0.6286, 0.7335], ["Mg", 0.8672, 0.8802, 0.515], ["O", 0.036, 0.6344, 0.5583], ["Mg", 0.6883, 0.1657, 0.7626], ["Mg", 0.0714, 0.0573, 0.5258], ["Mg", 0.1532, 0.887, 0.9228], ["O", 0.756, 0.0407, 0.7264]]}, "definitions": "The barrier for holes is the channel's valence edge less the insulator's, and that for electrons is the insulator's conduction edge less the channel's. By our own rule, the glass's valence edge passes over one filled level for every 20 anions, which in oxides usually puts it 0.2 to 0.7 eV under the highest, and with nitrogen can put it further. Its conduction edge passes over up to as many empty levels that are spread over fewer than ten atoms.", "run_times": ["r²SCAN and HSE06 on the channel's crystal in our DFT code (8 atoms): 120 s on 16 vCPUs (Intel Xeon).", "melt, quench and vibrations of the glass with PET-MAD, 6 runs (125 atoms): 2,268 to 2,381 s each on 4 vCPUs (AMD EPYC).", "r²SCAN relaxation of the glass in our DFT code, 6 runs (125 atoms): 158 to 848 s each on 16 vCPUs (Intel Xeon).", "levels of the glass in our DFT code, once with HSE06 and twice with dielectric-dependent PBE0, 6 runs (125 atoms): 310 to 612 s each on 16 vCPUs (AMD EPYC, Intel Xeon).", "melt and quench of the insulator on the channel with PET-MAD, 10 runs (243 atoms): 955 to 2,153 s each on 16 vCPUs (AMD EPYC, Intel Xeon).", "r²SCAN relaxation of the stack in our DFT code, 10 runs (243 atoms): 120 to 474 s each on 16 vCPUs (AMD EPYC, Intel Xeon)."]}